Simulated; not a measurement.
{"formula": "PtSi", "space_group": "Pnma", "property": "dilute substitutional solute", "of": {"solute": "Bi"}, "method": {"name": "r²SCAN supercell, relaxed in a fixed cell and corrected for its strain", "program": "dft", "known_error": "In pure non-magnetic metals, plain r²SCAN missed 22 measured heats of solution by 0.13 eV on average and up to 0.5, 32 changes of volume by 0.6 Å³ and up to 3.8, with transition metals' the worst, and 18 bindings with a vacancy by 0.07 eV and up to 0.2, and all three heats at saturation were 0.3 to 0.7 eV too high; no compound was checked."}, "notes": ["One atom of Bi took the place of one of Si or Pt in a supercell of 64 atoms that repeats every 10.9 Å, and the atoms were relaxed in the fixed cell. Each of two unlike sites was calculated.", "No site between the atoms was calculated. Each relaxation kept its starting symmetry, so a lower form with less would have been missed. Zero-point motion and the entropy of vibrations are left out.", "The values leave out spin–orbit coupling."], "structure": {"cell": {"a": 5.616, "b": 3.61, "c": 5.95}, "sites": [["Pt", "4c", 0.0069, 0.25, 0.1938], ["Si", "4c", 0.3223, 0.25, 0.9176]], "relaxed_in": "r²SCAN", "starting_structure": "a measured one from the Crystallography Open Database"}, "values": {"replaces": "Si", "heat_of_solution_from_its_element_eV": 2.18, "chemical_potential_of_the_replaced_atom_for_that_heat_from_its_element_eV": -0.44, "heat_of_solution_at_saturation_eV": 2.18, "change_of_volume_Å3_per_solute_atom": 14.3}, "ground_state": {"method": "r²SCAN", "program": "dft", "energy_above_hull_meV_per_atom": 0, "magnetic_order": "none"}, "notes_on_the_results": {"notes": ["Its heat of solution on Si is 2.18 eV, counted from rhombohedral Bi (space group R-3m). That is for the growth of the host that favours the solute most, with a chemical potential, counted from the element at 0 K, of −0.44 eV for Si, in equilibrium with solid Pt₆Si₅ from the Materials Project. It would be 4.45 eV on Pt, in the growth that favours each. None of the compounds of Bi that were calculated would form first in that growth, so the heat at saturation is the same. The higher that is, the less dissolves.", "Relaxing moves the nearest atoms: 6 Pt by 0.13 to 0.28 Å outwards; 2 Si by 0.09 Å outwards on average. By the cell's stress and the host's bulk modulus, each atom of Bi would swell the crystal by 14.3 Å³, or 95% of a mean atom's volume. For the fixed cell's strain, 0.09 eV has been taken off its energy there. For so large a misfit, larger cells changed the heats by up to 0.2 eV in our tests. No moment was put on the solute."]}, "run_times": {"this_property": ["Choice of a supercell: 3 s on 16 vCPUs (Intel Xeon).", "r²SCAN single point, 3 runs (8 atoms, 1,152 k-points): 19 to 21 s each on 4 vCPUs (AMD EPYC), summing to 59 s.", "r²SCAN single point, 4 runs (64 atoms): from 63 s (16 k-points, spin-polarised) to 3.0 min (144 k-points) on 16 vCPUs (AMD EPYC), summing to 7.6 min.", "r²SCAN relaxation in a fixed cell, 4 runs (64 atoms, 16 k-points): from 35 s (5 steps) to 57 s (7 steps) on 16 vCPUs (AMD EPYC), summing to 3.2 min.", "Together these used 3.0 vCPU-hours.", "Its runs, timed or not, include those on the perfect crystal, but not any shared ones behind its elements' energies and its competing phases."]}}